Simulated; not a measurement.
{"formula": "MgFe3(P2O7)2", "space_group": "P2_1/c", "property": "band gap", "method": {"name": "HSE06, without phonons or spin–orbit coupling", "program": "dft", "known_error": "In our tests on 44 magnetic insulators of 3d metals, HSE06 missed the measured gap, mostly an edge of absorption, by 0.7 eV on average, and was usually too wide."}, "notes": ["The least direct gap is taken within one spin.", "HSE06's band edges were sought on its k-mesh, at points where the ground state's bands lie at or near their edges, and where its own levels pointed to a narrower gap. So a place that symmetry doesn't fix is usually taken from those bands, and is only rough.", "Excitations within a partly filled d shell can absorb light far below this gap.", "Coordinates of k are in the reciprocal axes of the conventional cell.", "The remaining notes are on the crystal's structure and ground state.", "r²SCAN+U can choose the wrong magnetic order, or give one to a crystal that really has none."], "caution": "The crystal's structure or ground state is in some doubt; see the notes after the results.", "values": {"band_gap_eV": 3.56, "gap_type": "between opposite spins", "valence_top_at": "near k = (0, 0.33, 0)", "conduction_bottom_at": "Γ", "least_direct_gap_eV": 3.95, "least_direct_gap_at": "Γ", "sizes_of_the_largest_moments_within_atomic_spheres_μB": {"Fe": 3.44}}, "structure": {"cell": {"a": 7.231, "b": 7.416, "c": 9.657, "beta": 112.4}, "sites": [["Mg", "2a", 0, 0, 0], ["Fe", "2b", 0.5, 0, 0], ["Fe", "4e", 0.3147, 0.1323, 0.4826], ["P", "4e", 0.0775, 0.0888, 0.7009], ["P", "4e", 0.3592, 0.7018, 0.1867], ["O", "4e", 0.1269, 0.237, 0.6124], ["O", "4e", 0.1397, 0.5502, 0.8376], ["O", "4e", 0.1551, 0.599, 0.16], ["O", "4e", 0.1861, 0.1101, 0.8728], ["O", "4e", 0.295, 0.6201, 0.6053], ["O", "4e", 0.4659, 0.709, 0.358], ["O", "4e", 0.4743, 0.5861, 0.1179]], "relaxed_in": "r²SCAN+U (U = 2.5 eV on Fe)", "starting_structure": "a calculated one from the Materials Project"}, "ground_state": {"method": "r²SCAN+U", "program": "dft", "energy_above_hull_meV_per_atom": 48, "band_gap_eV": 2.87, "magnetic_order": "ferrimagnetic", "kind_of_order_is_decided_in_this_method": false}, "notes_on_the_results": {"notes": ["The valence top is in the minority spin, and the conduction bottom in the other.", "At their nearest, the two edges' k-points lie 0.28 Å⁻¹ apart.", "The remaining notes are on the crystal's structure and ground state.", "The magnetic order is undecided, since the lowest states are too close to rank with confidence."]}, "run_times": {"this_property": ["HSE06 single point with band energies (44 atoms, 20 k-points, bands at 7 k-points, spin-polarised): 3.1 min on 32 vCPUs (AMD EPYC)."]}}